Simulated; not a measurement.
{"formula": "Zr3O3N2", "space_group": "Cm", "property": "point defect", "of": {"defect": "interstitial O"}, "method": {"name": "r²SCAN supercell at one k-point, searched from several starting structures in PBEsol, corrected for its size, and set against HSE06's band edges", "program": "VASP 6.6.1, with our DFT code for the band edges and the permittivity, and pydefect 0.10.1 for the correction"}, "notes": ["Charges from +2 to −2 were calculated, in a supercell of 80 atoms whose images lie 10.6 Å apart. There, at one mean-value k-point, away from Γ, VASP relaxed 17 defect structures with PBEsol, and then, with r²SCAN, the best at each charge that the defect held. A relaxation stops, often at its first step in the second functional, once it is predicted to gain under 4 meV more in the first or 8 meV in the second, and that gain is counted. One that runs out of steps may have up to 50 meV left. The size correction (after Kumagai and Oba) uses a static permittivity of 13 to 25 by axis.", "Only its likeliest places were calculated, so a lower one may have been missed. Only the nearest neighbours are listed, so longer bonds may be left out. HSE06 often makes so wide a gap too narrow, by a few tenths of an eV or, in the widest, by over 2 eV, so levels may lie further from one edge or both than is given, and one just inside the true gap may be missed. The edges' error also passes into the formation energies of charged states, and of those with a shallow or localised carrier.", "The remaining notes are on the crystal's structure and ground state.", "The gap in r²SCAN is typically 20 to 30% too narrow, by our tests."], "caution": "Some of these results are doubtful; see the notes after them.", "structure": {"cell": {"a": 10.599, "b": 4.053, "c": 10.655, "beta": 90.39}, "sites": [["Zr", "2a", 0, 0, 0], ["Zr", "2a", 0.0025, 0, 0.3707], ["Zr", "2a", 0.0473, 0, 0.6823], ["Zr", "2a", 0.665, 0, 0.1903], ["Zr", "2a", 0.7147, 0, 0.4939], ["Zr", "2a", 0.7173, 0, 0.8711], ["O", "2a", 0.5504, 0, 0.0058], ["O", "2a", 0.6104, 0, 0.6866], ["O", "2a", 0.8093, 0, 0.046], ["O", "2a", 0.8124, 0, 0.3187], ["O", "2a", 0.8975, 0, 0.8155], ["O", "2a", 0.9018, 0, 0.5503], ["N", "2a", 0.0934, 0, 0.1785], ["N", "2a", 0.1531, 0, 0.8607], ["N", "2a", 0.1578, 0, 0.516], ["N", "2a", 0.5596, 0, 0.3595]], "relaxed_in": "r²SCAN", "starting_structure": "a calculated one from the Materials Project"}, "values": {"host_band_gap_eV": 3.88, "stable_charges": [0, -2], "further_charges_may_be_stable": true, "transition_levels": [{"charges": "0/-2", "above_valence_band_eV": 1.56, "below_conduction_band_eV": 2.32}], "formation_energy_with_fermi_level_at_valence_band_top_eV": {"0": 3.69, "-2": 6.8}, "formation_energy_with_fermi_level_in_mid_gap_eV": 2.93, "growth_for_these_energies": {"favours_the_defect": "most", "chemical_potentials_from_elements_at_0_K_eV": {"O": -4.16}, "in_equilibrium_with": ["N₂ gas at 1000 K and 1 bar", "solid ZrO₂ from the Materials Project", "solid Zr₂ON₂ from the Materials Project"]}, "opposite_growth": {"chemical_potentials_from_elements_at_0_K_eV": {"O": -4.21}, "in_equilibrium_with": ["solid Zr₂ON₂ from the Materials Project", "solid ZrN from our own calculations"], "adds_to_formation_energy_eV": 0.05}}, "ground_state": {"method": "r²SCAN", "program": "our DFT code", "energy_above_hull_meV_per_atom": 3, "magnetic_order": "none"}, "notes_on_the_results": {"notes": ["Aligned by the mean electrostatic potential, HSE06's valence-band top lies 0.50 eV below r²SCAN's, and its conduction-band bottom 0.30 eV above r²SCAN's, whose gap is 3.08 eV with the supercell's settings. Unless it is said below, a deep level stays put while those edges move, so its depth changes by that edge's shift.", "The level (0/−2) takes more than one electron at once (negative U), and there the charge −1 lies 0.72 eV higher with its hole self-trapped (and its self-interaction taken out).", "At a charge of −2, it has 2 Zr at 2.00 Å. At a charge of 0, it has 1 N at 1.42 Å.", "These energies put the crystal 3 meV per atom above its competing phases of other formulas, which is within the functional's error, so it is taken as level with them, which narrows the chemical potentials' range or fixes them. From its element at 0 K, whatever else that would form, it costs 4.16 eV less.", "At a charge of +1, r²SCAN's own state would be stable. It is left out, since this method can't put a further hole's energy on the same footing as the trapped first one's, so the defect may well turn positive.", "These further numbers aren't settled. States at a charge of +2 and +1 aren't counted, since this method can't put a further, loosely held hole on the same footing as the trapped first one. If they are counted, then by r²SCAN's own states, at +2, +1, 0 and −2, without the trapped one, (+2/+1) lies 0.49 eV above the valence-band top, and (+1/0) lies 0.56 eV above the valence-band top. The distortion that traps the hole costs 1.48 eV, so that its light would peak at 1.56 eV.", "With the Fermi level at the valence-band top, the formation energy is 5.97 eV at a charge of −1. By these runs that charge is never stable.", "N₂ and O₂ are taken as no richer than at 1000 K and 1 bar, and all else is at 0 K. With the Fermi level less than 0.48 eV below the conduction-band bottom its energy is below zero, so it would form until it had pushed the Fermi level back."], "on_the_method": {"known_error": "This sort of defect wasn't checked systematically, but donors' levels deeper than 0.1 eV were 0.4 eV from measured ones on average, and anion vacancies' 0.6 eV; formation energies were 0.5 eV off for Schottky and Frenkel pairs, nearly all in halides, and a like calculation of neutral oxygen vacancies was 0.8 eV off."}}, "run_times": {"this_property": ["Our DFT code, r²SCAN single point (16 atoms, 48 k-points): 8 s on 4 vCPUs (AMD EPYC).", "Our DFT code, HSE06 single point with band energies (16 atoms, 24 k-points, bands at 4 k-points): 72 s on 16 vCPUs (AMD EPYC).", "Our DFT code, r²SCAN single point with band energies (16 atoms, 98 k-points, bands at 4 k-points): 15 s on 4 vCPUs (AMD EPYC).", "Our DFT code, r²SCAN DFPT Γ-point phonons, permittivity and Born charges with their ground state (16 atoms, 48 k-points, further k-points of its own for the field's response): 48 s on 16 vCPUs (AMD EPYC).", "pydefect, finite-size charge corrections, 22 runs: 2 to 5 s each on 4 vCPUs, summing to 60 s.", "Its runs, timed or not, include those on the perfect crystal, and any on an element, but not those behind its hull of competing phases."]}}